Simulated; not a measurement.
{"formula": "ZnTa2O6", "space_group": "P4_2/mnm", "property": "relaxed structure and ground state", "method": {"name": "PBEsol", "program": "dft", "in_general": "The crystal is relaxed with density functional theory in a plane-wave PAW code, using PBEsol, a GGA functional, with spin. DFT starts from a learned potential's guess (PET-MAD or PET-OMat) where that lies near the starting structure, and from the starting structure too where the guess goes far. A few collinear magnetic orders are tried wherever a moment survives, and the relaxation keeps the starting symmetry unless such an order lowers it. All this is at 0 K, for perfectly ordered crystals, without zero-point energy, spin–orbit coupling, a Hubbard U or long-range dispersion forces.", "caveats": ["This is the trirutile form. The usual form is orthorhombic, so a measurement may be of that."]}, "structure": {"cell": {"a": 4.742, "c": 9.152}, "sites": [["Zn", "2a", 0, 0, 0], ["Ta", "4e", 0, 0, 0.3319], ["O", "4f", 0.3104, 0.3104, 0], ["O", "8j", 0.2955, 0.2955, 0.3232]], "relaxed_in": "PBEsol", "starting_structure": "a calculated one from the Materials Cloud three-dimensional crystals database, as copied in the data set Massive Atomic Diversity", "before_relaxation": {"space_group": "P4_2/mnm", "cell": {"a": 4.741, "c": 9.156}, "sites": [["Zn", "2a", 0, 0, 0], ["Ta", "4e", 0, 0, 0.332], ["O", "4f", 0.3104, 0.3104, 0], ["O", "8j", 0.2954, 0.2954, 0.3232]]}}, "values": {"volume_Å3_per_atom": 11.43, "density_g_per_cm3": 8.45, "formation_energy_eV_per_atom": -2.582, "band_gap_eV": 2.87, "least_direct_gap_eV": 2.87, "magnetic_order": "none"}, "notes_on_the_results": {"notes": ["Relaxed ZnTa₂O₆: space group P4_2/mnm, 18 atoms in the primitive cell, 11.43 Å³ per atom, 8.45 g/cm³", "Neighbours: Zn has 6 O (2 at 2.08 and 4 at 2.12 Å) [ZnO₆ octahedron, angles 81 to 99°]. Ta has 6 O (2 at 1.97, 2 at 1.98 and 2 at 2.00 Å) [TaO₆ octahedron, angles 79 to 96°]. O1 has 2 Ta at 2.00 Å and 1 Zn at 2.08 Å. O2 has 2 Ta at 1.97 and 1.98 Å and 1 Zn at 2.12 Å. The shortest Zn–Ta distance is 3.04 Å and Ta–Ta 3.08 Å.", "Formation energy: −2.582 eV per atom, from hcp Zn (space group P6_3/mmc), bcc Ta (space group Im-3m) and O₂ molecules.", "Magnetism: no moments survive from a start with parallel spins.", "Band gap (PBEsol): 2.87 eV, direct, at Γ."]}, "run_times": {"this_calculation": ["PBEsol single point, 2 runs (18 atoms): 11 s (75 k-points, spin-polarised) and 12 s (192 k-points) on 4 vCPUs (Intel Xeon).", "PBEsol relaxation (18 atoms, 75 k-points, 6 steps): 13 s on 4 vCPUs (Intel Xeon).", "PBEsol single point with band energies, 2 runs (18 atoms, 75 k-points): 9 s (bands at 3 k-points) and 17 s (bands at 58 k-points) on 4 vCPUs (Intel Xeon).", "Together these used 4.1 vCPU-minutes."]}}